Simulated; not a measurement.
{"formula": "VCoRh", "space_group": "Cm", "property": "magnetocrystalline anisotropy and orbital moments", "method": {"name": "r²SCAN with spin–orbit coupling, in the projected form, by second variation, summed by tetrahedra, without the spins' canting", "program": "dft", "known_error": "On 20 ferromagnetic metals in our tests, given their measured structures and orders, it had the measured easy direction for 16 and the anisotropy constant within a factor of two for 10, but another order can reverse its sign. r²SCAN has no unique form for spins that can tilt. On 60 random magnets with small cells, in the DFT code but with smearing, older PAW data and coarser k-meshes, the spin–orbit part in its multicollinear form, which we trust less, differed from the projected form's by a median of 21%, and had the other sign for 6."}, "notes": ["The anisotropy is for 0 K, and includes the dipolar energy. We haven't tested the orbital moments against measurements.", "The remaining notes are on the crystal's structure and ground state.", "r²SCAN puts the magnetic metals Cr, Fe and Co too low in energy beside many of their compounds, so one that has been made can seem unstable, most of all where that element is among its competing phases.", "r²SCAN can give a metal moments that are too large, or that the real one lacks, and can choose the wrong order."], "caution": "Some of these results are doubtful; see the notes after them.", "structure": {"cell": {"a": 8.032, "b": 3.766, "c": 5.168, "beta": 105.33}, "sites": [["V", "2a", 0, 0, 0], ["V", "2a", 0.3051, 0, 0.6104], ["Co", "2a", 0.3261, 0, 0.1332], ["Co", "2a", 0.6472, 0, 0.2934], ["Rh", "2a", 0.6597, 0, 0.8076], ["Rh", "2a", 0.9753, 0, 0.4755]], "relaxed_in": "r²SCAN", "starting_structure": "a calculated one from the Alexandria database"}, "values": {"anisotropy_constant_MJ_per_m3": 0.0089, "anisotropy_energy_meV_per_magnetic_atom": 0.001, "hard_axis": "[1 0 −0.59]", "direction_is_clear_of_the_k_point_error": false, "spin_magnetisation_T": 0.19, "orbital_moments_μB": {"spins along b": {"V1": -0.012, "V2": -0.011, "Co1": 0.058, "Co2": 0.073, "Rh1": 0.004, "Rh2": 0.01}, "spins along [0.38 0 1]": {"V1": -0.017, "V2": -0.008, "Co1": 0.053, "Co2": 0.078, "Rh1": 0.005, "Rh2": 0.009}}}, "ground_state": {"method": "r²SCAN", "program": "dft", "energy_above_hull_meV_per_atom": 64, "magnetic_order": "ferrimagnetic"}, "notes_on_the_results": {"notes": ["In the calculated order, spins are parallel out to 2.49 Å, and opposed in all of the Co2–V1 pairs at 2.51 Å and in all of the Co1–V2 pairs at 2.52 Å. An element's sites are numbered as they come in the structure. The real crystal's pattern can be another.", "Spin–orbit coupling is added to the collinear state by second variation. In r²SCAN the spin moments within atomic spheres are V1 −0.94, V2 −0.64, Co1 1.41, Co2 1.74, Rh2 0.12 μB. The magnetic atoms are taken to be those of V1, V2, Co1 and Co2.", "The easiest direction comes out as b. Spins along [0.38 0 1] cost 0.0010 meV per magnetic atom more, and along [1 0 −0.59], the hardest, 0.0826. The barrier between the first two is K = 0.009 MJ/m³, to within about 0.051 from the k-points and how they are summed. K is too near its error, so which direction is easier isn't settled.", "In meV per magnetic atom, the energy along [0.38 0 1] less that along b is made of −0.0014 from spin–orbit coupling in second variation with smearing, −0.0020 from removing the smearing and +0.0044 from the dipolar fields between the atoms (without a sample's shape). Half the change in each element's spin–orbit energy is V −0.0009, Co −0.0185, Rh +0.0183. That splits what two elements cause together equally between them, and would add up to the first part if second order were exact. The shares leave out what removing the smearing adds, so they are at best a rough guide to which element causes the anisotropy.", "Orbital moments are means over a site's atoms, projected on orthogonalised (Löwdin) atomic orbitals, in second variation, and positive where parallel to the atom's spin.", "The anisotropy field 2|K|/M would be 0.118 T and the hardness 0.56, but no field, magnetic hardness or energy product is given as a value, since K's sign isn't settled.", "The elements' parts nearly cancel, so second variation may be far off a self-consistent result.", "The dipolar part is summed over the spin density of the run without spin–orbit coupling. It leaves out each atom's field on itself, taking an atom to be all the points that lie nearest to it. With touching spheres as the atoms, it would be +0.0042 meV per magnetic atom, in place of +0.0044.", "In its projected form, r²SCAN sees the spin density only along the direction that is being tested, so a tilt of the spins away from that direction has no exchange field. Symmetry lets the spins cant when they lie along some of these directions. The projected form leaves out the energy of that canting, which can exceed the whole anisotropy, and reverse its sign.", "The finest k-mesh has 14,580 points. The directions' energies are summed on it by tetrahedra, which have no smearing but converge more slowly with the k-mesh. The density, the spin and orbital moments and the elements' shares have a Gaussian smearing of 0.1 eV. The PAW data and the cutoff, of 561 eV, are the defaults of the DFT code."]}, "run_times": {"this_property": ["r²SCAN single point (6 atoms, 540 k-points, spin-polarised): 53 s on 8 vCPUs (Intel Xeon).", "NumPy and SciPy, dipolar sum over the spin density: 2 s on 8 vCPUs (Intel Xeon).", "r²SCAN single point with force-theorem magnetic anisotropy, continued from the converged state, 2 runs (6 atoms, 540 k-points, spin-polarised): 8.3 min (4,320-point k-mesh for the non-self-consistent bands) and 16 min (14,580-point k-mesh for the non-self-consistent bands) on 8 vCPUs (Intel Xeon).", "Together these used 3.4 vCPU-hours."]}}